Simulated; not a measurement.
{"material": "amorphous La₁O₁.₀₉N₀.₂₇ on 4H-SiC", "family": "amorphous insulators on GaN and silicon carbide", "design": {"channel": "4H-SiC", "host": "La", "guest": null, "share": 0.5, "nitrogen": 0.2}, "what": "one cell of amorphous La₁O₁.₀₉N₀.₂₇", "formula": "La39N11O42", "method": "Quenched from the melt with the learned potential PET-MAD, which also gave the vibrations, and relaxed with its cell in r²SCAN (our DFT code). The gap with vibrations is from one snapshot, so its difference from the gap at rest is noisy. A gap is at Γ. It passes over one filled level for every 20 anions, and up to as many empty ones that are spread over fewer than ten atoms. The optical permittivity is from r²SCAN in VASP.", "check_against_measurements": {"summary": "Barriers for holes were compared with 18 photoemission values from three groups, mostly of simple oxides on GaN. A change of insulator within one group's values was 0.63 eV off, against 1.03 eV for predicting no change, but among the metal oxides alone it was hardly better than predicting no change. Barriers for electrons failed the same check (1.6 eV off, no better than no change), and oxynitrides, the interface's own dipole and the other properties are unchecked.", "properties": {"barrier for holes": {"bar": "missed, with an error in a change of 0.63 eV, where 0.5 was allowed and predicting no change gives 1.03", "least_change_taken_as_resolved": "0.65 eV"}}, "failed": {"barrier for electrons": "an error in a change of 1.63 eV, against a bar of 0.50 and 1.60 for predicting no change"}}, "known_limit": "Against 12 measured cases on GaN and SiC, ten of this method's conduction edges were within about 0.8 eV, as often high as low. MgO's was about 3 eV too low, and that of an oxide of Al and Ti 1.5 eV too high. So a change in the barrier for electrons between insulators was no better than predicting none.", "caveats": ["By our own rule, a cell is partly crystallised if its cations' strongest Bragg peak is over half a perfect crystal's. Glassy ones have 0.15 to 0.4 of it, and some lie between.", "The hybrid's gaps of these glasses can miss those of real films by about 2 eV either way. Silica's is 9.9 eV against a measured 8.9 (Afanas'ev and Stesmans, 2000), and MgO's barriers on GaN are 2.3 eV for holes and 0.1 for electrons, against a measured 1.2 and 2.8 (Supardan and colleagues, 2019)."], "quench_ps": 13.8, "partly_crystallised": false, "density_g_cm3": 5.857, "optical_permittivity_zz": 4.72, "gap_ev": {"r2scan": 2.233, "hse06": 2.968, "dielectric_dependent_pbe0": 3.419, "dielectric_dependent_pbe0_with_vibrations": 2.997}, "cations": {"La": {"anions_around": 5.718, "median_bond_angstrom": 2.455}}, "largest_force_left_ev_angstrom": 0.035, "structure_from_learned_potential": {"lattice_angstrom": [[12.176, 0.0, 0.0], [0.0, 12.176, 0.0], [0.0, 0.0, 12.176]], "sites_fractional": [["La", 0.1026, 0.1691, 0.1885], ["La", 0.2851, 0.4515, 0.1946], ["La", 0.9734, 0.6527, 0.4049], ["La", 0.6359, 0.7776, 0.35], ["La", 0.7433, 0.3119, 0.4826], ["La", 0.6611, 0.3093, 0.9604], ["La", 0.1029, 0.6441, 0.0822], ["La", 0.791, 0.8407, 0.6273], ["N", 0.6158, 0.5857, 0.3804], ["La", 0.2311, 0.1832, 0.7159], ["N", 0.2236, 0.6431, 0.2378], ["O", 0.941, 0.609, 0.2101], ["La", 0.8187, 0.6663, 0.0357], ["La", 0.6113, 0.5693, 0.8029], ["N", 0.8815, 0.2253, 0.5725], ["N", 0.1566, 0.0836, 0.5548], ["O", 0.9752, 0.8019, 0.0673], ["La", 0.5056, 0.2983, 0.6865], ["N", 0.9788, 0.3037, 0.1278], ["La", 0.2393, 0.4921, 0.6553], ["La", 0.2629, 0.1893, 0.4347], ["O", 0.7662, 0.262, 0.2946], ["La", 0.5832, 0.27, 0.2507], ["O", 0.4657, 0.4255, 0.2702], ["O", 0.1842, 0.4643, 0.0322], ["La", 0.5679, 0.568, 0.1698], ["La", 0.9647, 0.0978, 0.4515], ["O", 0.3728, 0.5779, 0.5406], ["La", 0.8132, 0.1612, 0.7499], ["La", 0.1778, 0.9737, 0.9672], ["O", 0.2853, 0.2471, 0.2124], ["La", 0.1092, 0.9019, 0.5928], ["O", 0.8044, 0.9712, 0.0698], ["La", 0.9129, 0.9136, 0.9114], ["O", 0.63, 0.4409, 0.6108], ["O", 0.4, 0.1355, 0.6662], ["La", 0.3462, 0.4815, 0.9068], ["La", 0.6237, 0.9589, 0.1397], ["O", 0.2706, 0.7859, 0.6049], ["La", 0.3872, 0.1237, 0.1039], ["O", 0.8561, 0.7379, 0.86], ["O", 0.7349, 0.7783, 0.1781], ["O", 0.6251, 0.1911, 0.7852], ["O", 0.0265, 0.0728, 0.0136], ["N", 0.4374, 0.8645, 0.7932], ["O", 0.6535, 0.6933, 0.6627], ["N", 0.8391, 0.2539, 0.9191], ["O", 0.1725, 0.5986, 0.807], ["O", 0.9535, 0.0574, 0.2563], ["O", 0.0973, 0.8001, 0.4221], ["La", 0.8922, 0.8793, 0.2249], ["La", 0.8462, 0.1575, 0.1047], ["O", 0.5827, 0.8783, 0.5192], ["La", 0.2549, 0.7657, 0.8034], ["O", 0.0413, 0.422, 0.7199], ["N", 0.4321, 0.6278, 0.8087], ["O", 0.0908, 0.2338, 0.3771], ["La", 0.4789, 0.0392, 0.8268], ["O", 0.6865, 0.4205, 0.1307], ["O", 0.4832, 0.9681, 0.0111], ["N", 0.8808, 0.4614, 0.4338], ["La", 0.2452, 0.6799, 0.4355], ["O", 0.6954, 0.9772, 0.3177], ["O", 0.7987, 0.975, 0.7705], ["O", 0.5329, 0.4023, 0.8557], ["O", 0.2322, 0.3208, 0.5568], ["O", 0.6186, 0.1682, 0.084], ["O", 0.3234, 0.3493, 0.7603], ["O", 0.3042, 0.1057, 0.9023], ["O", 0.9268, 0.9462, 0.5552], ["O", 0.0948, 0.8886, 0.8038], ["La", 0.981, 0.6064, 0.7723], ["La", 0.026, 0.3677, 0.5325], ["O", 0.9484, 0.539, 0.9585], ["O", 0.4145, 0.5264, 0.0739], ["N", 0.2658, 0.7852, 0.0129], ["La", 0.7477, 0.5811, 0.5293], ["O", 0.9065, 0.6782, 0.6138], ["La", 0.0087, 0.3631, 0.948], ["La", 0.4938, 0.4633, 0.4549], ["La", 0.4712, 0.7679, 0.9649], ["La", 0.4707, 0.7632, 0.6351], ["N", 0.554, 0.2484, 0.4552], ["O", 0.4938, 0.7814, 0.1827], ["O", 0.4842, 0.0732, 0.2627], ["O", 0.2452, 0.0097, 0.1465], ["La", 0.8669, 0.4251, 0.2332], ["O", 0.8069, 0.7535, 0.4242], ["O", 0.6311, 0.6426, 0.983], ["La", 0.3085, 0.8204, 0.1939], ["La", 0.5645, 0.0506, 0.4347], ["O", 0.1226, 0.5529, 0.5044]]}, "structure_after_r2scan": {"lattice_angstrom": [[12.879, 0.094, 0.895], [0.094, 12.205, -0.199], [0.895, -0.199, 11.327]], "sites_fractional": [["La", 0.0942, 0.1493, 0.1729], ["La", 0.2682, 0.4446, 0.1993], ["La", 0.0278, 0.6416, 0.3889], ["La", 0.659, 0.8294, 0.3898], ["La", 0.7455, 0.3019, 0.46], ["La", 0.6614, 0.3227, 0.9794], ["La", 0.0995, 0.6231, 0.0422], ["La", 0.8005, 0.8299, 0.6666], ["N", 0.6016, 0.6201, 0.3907], ["La", 0.2936, 0.1741, 0.7237], ["N", 0.168, 0.6221, 0.2333], ["O", 0.9186, 0.6441, 0.2331], ["La", 0.7906, 0.6602, 0.0364], ["La", 0.6384, 0.5961, 0.8], ["N", 0.8619, 0.1921, 0.5593], ["N", 0.2963, 0.0657, 0.5389], ["O", 0.9667, 0.7768, 0.0088], ["La", 0.549, 0.303, 0.6909], ["N", 0.9741, 0.2897, 0.1212], ["La", 0.2069, 0.4552, 0.6611], ["La", 0.2503, 0.1992, 0.4149], ["O", 0.7373, 0.2953, 0.2548], ["La", 0.5439, 0.3014, 0.2673], ["O", 0.4074, 0.4861, 0.3453], ["O", 0.2235, 0.4706, 0.0147], ["La", 0.5387, 0.5885, 0.1961], ["La", 0.9399, 0.0349, 0.4614], ["O", 0.3394, 0.5783, 0.6001], ["La", 0.8075, 0.1255, 0.7618], ["La", 0.2408, 0.9598, 0.9352], ["O", 0.2432, 0.2528, 0.204], ["La", 0.1775, 0.9201, 0.5695], ["O", 0.8334, 0.9786, 0.0452], ["La", 0.9754, 0.929, 0.8878], ["O", 0.667, 0.4631, 0.5949], ["O", 0.4661, 0.1391, 0.6707], ["La", 0.3911, 0.4712, 0.9068], ["La", 0.6468, 0.9628, 0.1001], ["O", 0.3044, 0.7914, 0.5608], ["La", 0.3929, 0.1241, 0.1061], ["O", 0.8078, 0.6949, 0.8315], ["O", 0.7349, 0.8061, 0.184], ["O", 0.6393, 0.1984, 0.805], ["O", 0.0725, 0.0571, 0.9726], ["N", 0.4055, 0.8747, 0.8041], ["O", 0.6631, 0.7145, 0.633], ["N", 0.8354, 0.2433, 0.9286], ["O", 0.1335, 0.5969, 0.8075], ["O", 0.9392, 0.0435, 0.252], ["O", 0.1286, 0.8136, 0.407], ["La", 0.9025, 0.8588, 0.198], ["La", 0.8374, 0.1611, 0.1253], ["O", 0.5675, 0.9258, 0.5635], ["La", 0.2627, 0.7224, 0.7739], ["O", 0.0012, 0.4144, 0.713], ["N", 0.4613, 0.6368, 0.813], ["O", 0.0766, 0.1586, 0.4014], ["La", 0.5293, 0.0202, 0.8062], ["O", 0.7051, 0.4915, 0.106], ["O", 0.4929, 0.9603, 0.0203], ["N", 0.8811, 0.4351, 0.4148], ["La", 0.2925, 0.6456, 0.4238], ["O", 0.6002, 0.9793, 0.3016], ["O", 0.7096, 0.9629, 0.7981], ["O", 0.5736, 0.4236, 0.8535], ["O", 0.1838, 0.2797, 0.6016], ["O", 0.597, 0.1721, 0.0966], ["O", 0.362, 0.3557, 0.739], ["O", 0.3506, 0.1188, 0.9101], ["O", 0.9386, 0.9673, 0.6746], ["O", 0.1471, 0.8808, 0.7752], ["La", 0.9626, 0.5956, 0.7575], ["La", 0.9984, 0.3283, 0.5246], ["O", 0.9353, 0.5165, 0.9724], ["O", 0.4458, 0.4274, 0.0965], ["N", 0.2405, 0.7677, 0.0002], ["La", 0.767, 0.5913, 0.4807], ["O", 0.9075, 0.6671, 0.5852], ["La", 0.9897, 0.3351, 0.9175], ["La", 0.5023, 0.4957, 0.5108], ["La", 0.4433, 0.7727, 0.9776], ["La", 0.4799, 0.7749, 0.6391], ["N", 0.5548, 0.2885, 0.4671], ["O", 0.3992, 0.721, 0.218], ["O", 0.4223, 0.1657, 0.3052], ["O", 0.2453, 0.005, 0.1431], ["La", 0.8669, 0.4436, 0.2015], ["O", 0.8286, 0.866, 0.4298], ["O", 0.6053, 0.6838, 0.0074], ["La", 0.2405, 0.8093, 0.211], ["La", 0.4882, 0.0734, 0.4688], ["O", 0.1467, 0.5263, 0.491]]}, "run_times": ["r²SCAN and HSE06 on the channel's crystal in our DFT code (8 atoms): 8 s on 16 vCPUs (Intel Xeon).", "melt, quench and vibrations of the glass with PET-MAD, 6 runs (92 atoms): 1,346 to 2,414 s each on 4 vCPUs (AMD EPYC).", "r²SCAN relaxation of the glass in our DFT code, 6 runs (92 atoms): 142 to 926 s each on 16 vCPUs (AMD EPYC, Intel Xeon).", "levels of the glass in our DFT code, once with HSE06 and twice with dielectric-dependent PBE0, 6 runs (92 atoms): 283 to 610 s each on 16 vCPUs (AMD EPYC, Intel Xeon).", "melt and quench of the insulator on the channel with PET-MAD, 10 runs (264 atoms): 1,027 to 1,614 s each on 16 vCPUs (AMD EPYC).", "r²SCAN relaxation of the stack in our DFT code, 10 runs (360 atoms): 288 to 1,242 s each on 16 vCPUs (AMD EPYC, Intel Xeon)."]}